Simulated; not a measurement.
{"material": "amorphous SiO₂/largely crystalline HfO₂ with an oxide layer of 50% V and 50% Zr", "family": "dipole layers between amorphous silica and largely crystalline hafnia", "design": {"dopant": "V", "codopant": "Zr", "share": 50}, "added_cations_1e14_per_cm2": {"V": 3.63, "Zr": 3.63}, "method": "Learned potentials made this structure. NEP89 quenched the two films, and PET-MAD relaxed them, and then, with every mass set to 25 u, melted the middle of the stack at 5000 K, held it at 3200 K for 4.5 ps, cooled it to 1400 K in 9 ps and then to 100 K, and relaxed it. r²SCAN at 500 eV (PAW, Γ point, dipole correction) then relaxed it for up to 12 steps, towards 0.12 eV/Å. Atoms tagged 0 stayed where the potentials put them, and those tagged 2 moved as one body. The undoped stacks' and crystalline oxides' values were calculated beforehand in the DFT code, with the same PAW files. A threshold shift is the vacuum step of a blank, which is the same stack with a layer of HfO₂, less this stack's.", "check_against_measurements": "This method missed its check: for six elements, differences between mean shifts were 0.32 V off, where 0.25 was allowed and predicting no change gives 0.44. That supports a large change's direction, and not its size. The other quantities are unchecked. No measured shift was compared for V. No measured shift was compared for Zr.", "limits": "There is no silicon channel, gate metal or fixed charge, and the layer was put at the interface by hand. The potentials have no explicit long-range electrostatics. PET-MAD's energies favour large dipoles more than r²SCAN's do, so it probably exaggerates differences between layers. The slab's free faces can set its gap. The melt's height is fixed by an assumed volume for each oxide, which the added thickness mostly repeats.", "note": "This is one small glass. Its step scatters from glass to glass by 0.6 to 1.2 V, depending on the layer, so only the mean of many is a prediction. A state's shares are as the DFT code divides it among the atoms, and another division would give other shares.", "zero_of_the_shifts": "The blank only adds HfO₂ to HfO₂, which should shift nothing, yet its vacuum step lies 0.26 ± 0.05 V from that of the stack with no layer, for an unknown cause. So the zero of these shifts is unsure by about that much, and those from the blank were mostly more negative than the measured ones. This layer's mean shift is negative from the blank and positive from the stack with no layer, so the calculation doesn't show which way it moves a threshold.", "threshold_shift_of_all_cells_V": {"mean": -0.211, "standard_error": 0.069, "cells": 127, "mean_from_the_stack_with_no_layer": 0.052}, "r2SCAN": {"vacuum_step_hafnia_less_silica_eV": -0.938, "slab_gap_eV": 1.832, "highest_filled_state_shares": {"O": 0.95, "Si": 0.0, "Hf": 0.05, "V": 0.0, "Zr": 0.0}, "lowest_empty_state_shares": {"O": 0.28, "Si": 0.0, "Hf": 0.0, "V": 0.68, "Zr": 0.03}, "threshold_shift_V": -0.986, "largest_force_left_eV_per_angstrom": 0.096, "dopants": {"V": {"effective_coordination_number": 3.95, "oxygen_bond_angstrom": 1.724, "share_of_its_oxygens_on_Si": 0.18, "share_of_its_oxygens_on_Hf": 0.47}, "Zr": {"effective_coordination_number": 5.08, "oxygen_bond_angstrom": 2.064, "share_of_its_oxygens_on_Si": 0.29, "share_of_its_oxygens_on_Hf": 0.48}}, "Si_O_Si_bridges": 41, "oxygens_on_one_Si": 14, "O_O_bonds": 0}, "structure_from_the_learned_potentials": {"cell_angstrom": [10.5, 10.5, 30.0], "elements": "O O O O O Si O Si O O O O Si O Si O Si O Si O O O O Si O Si Si Si O Si O O O Si O Si Si O Si Si O O Si O O Si O Si O O O O O O O Si Si O O O O Si O O O O O O Si O O Si O O O O Hf O Hf Hf Hf Hf O O O O O O O Hf O O O O O O Hf O Hf Hf O O O O O O Hf O O O O Hf O Hf O O O Hf O Hf O O O O Hf O O O O O Hf Hf Hf O O Hf Hf O O Hf O Hf Hf Hf V O Zr O O O O O V Zr O V O O O Zr O O O O O O V O Zr O", "tags": "11101000101010011001111111101001000111111101001000110011101000000100001011211122222121222121112122121111212211212121222222112212221211111211211211111111111111111111111111", "positions_angstrom": [[3.607, 2.048, 10.166], [2.274, 7.752, 10.1], [7.922, 7.517, 15.334], [7.817, 4.798, 8.19], [1.639, 4.644, 11.126], [1.522, 1.25, 6.44], [5.402, 3.393, 7.934], [4.64, 0.647, 6.571], [5.658, 8.612, 14.587], [2.52, 8.545, 5.62], [4.271, 4.727, 9.967], [1.077, 5.396, 6.92], [4.265, 0.672, 9.611], [9.558, 6.74, 8.152], [8.636, 4.002, 7.034], [9.372, 0.915, 9.12], [0.858, 7.417, 16.631], [3.071, 0.876, 6.326], [10.462, 2.067, 8.793], [2.125, 1.291, 16.156], [1.398, 9.337, 12.018], [9.549, 4.959, 10.161], [9.455, 10.019, 18.275], [0.046, 4.212, 14.152], [10.12, 3.959, 12.584], [1.335, 7.838, 11.423], [6.309, 0.789, 11.776], [1.106, 8.886, 6.337], [9.446, 5.015, 15.0], [4.436, 5.568, 5.938], [0.708, 10.421, 5.877], [0.377, 2.751, 10.185], [4.964, 9.688, 5.937], [10.241, 6.297, 6.732], [1.336, 2.779, 5.834], [0.341, 10.285, 12.775], [1.963, 6.519, 14.137], [7.666, 1.224, 11.06], [0.825, 1.355, 15.202], [8.954, 0.386, 10.565], [3.46, 6.818, 14.764], [7.832, 6.872, 10.036], [2.011, 4.146, 6.466], [10.121, 0.667, 11.637], [1.316, 8.785, 7.964], [4.153, 4.334, 8.418], [4.085, 1.144, 14.052], [5.995, 3.208, 6.409], [0.04, 7.7, 5.954], [4.352, 5.691, 7.559], [10.265, 7.456, 11.17], [2.007, 6.467, 17.214], [7.597, 3.036, 6.304], [9.241, 5.176, 6.065], [3.013, 10.173, 9.544], [0.106, 4.125, 11.03], [8.665, 7.832, 11.053], [9.753, 3.099, 7.775], [6.559, 0.03, 13.191], [5.626, 4.54, 5.544], [3.855, 8.33, 7.859], [4.02, 8.399, 6.229], [4.667, 7.1, 5.493], [5.421, 1.825, 5.805], [1.115, 1.322, 7.985], [5.311, 0.088, 10.724], [2.792, 3.655, 7.82], [5.012, 0.698, 8.155], [2.661, 8.774, 8.881], [3.067, 4.83, 5.425], [5.573, 2.264, 12.057], [8.626, 5.834, 9.12], [7.74, 5.596, 18.575], [6.794, 4.693, 16.044], [2.212, 2.106, 24.574], [5.813, 5.632, 20.804], [3.924, 9.422, 20.467], [1.271, 8.893, 17.147], [7.462, 8.504, 24.147], [2.21, 5.918, 23.052], [0.461, 8.505, 24.15], [0.462, 3.253, 24.149], [7.462, 7.031, 22.759], [9.191, 0.41, 20.944], [0.461, 9.755, 22.565], [5.624, 0.353, 20.909], [0.462, 1.782, 22.759], [5.713, 7.359, 24.573], [0.462, 4.505, 22.567], [8.286, 5.932, 16.278], [9.209, 9.798, 24.52], [5.724, 8.391, 20.642], [2.39, 5.598, 20.92], [4.098, 5.499, 18.947], [9.21, 2.106, 24.573], [9.163, 3.229, 20.32], [3.962, 8.504, 24.15], [7.46, 1.781, 22.759], [5.543, 1.542, 19.247], [5.711, 5.917, 23.051], [9.679, 9.525, 13.587], [5.405, 1.434, 16.95], [5.718, 3.022, 20.796], [10.175, 0.426, 15.911], [2.211, 7.357, 24.575], [1.018, 3.103, 18.896], [5.71, 0.668, 23.049], [9.211, 7.357, 24.575], [1.956, 8.486, 20.213], [9.468, 8.454, 20.478], [3.959, 4.503, 22.568], [0.385, 9.926, 20.397], [7.461, 9.754, 22.563], [2.434, 6.7, 19.17], [3.959, 9.754, 22.566], [3.932, 0.174, 18.872], [2.209, 9.799, 24.523], [2.211, 0.668, 23.05], [0.462, 7.032, 22.76], [9.211, 0.669, 23.048], [5.711, 2.108, 24.574], [5.711, 4.549, 24.525], [7.118, 0.396, 18.804], [6.222, 2.355, 14.734], [7.461, 3.253, 24.15], [3.962, 1.781, 22.76], [9.869, 7.025, 17.227], [3.961, 7.03, 22.763], [7.459, 4.504, 22.566], [2.208, 4.548, 24.526], [7.453, 4.176, 20.327], [9.212, 5.918, 23.05], [7.542, 9.647, 20.322], [0.477, 5.903, 19.289], [3.999, 8.038, 18.896], [2.51, 10.349, 17.421], [4.08, 4.249, 20.521], [9.211, 4.547, 24.523], [2.229, 0.503, 20.971], [6.869, 2.895, 16.698], [5.712, 9.799, 24.523], [0.318, 4.293, 20.491], [9.195, 6.911, 19.276], [3.961, 3.253, 24.151], [2.126, 2.078, 19.637], [2.114, 3.073, 21.054], [3.312, 3.667, 11.249], [0.243, 2.817, 14.933], [8.559, 9.336, 10.474], [4.03, 9.462, 16.228], [1.202, 0.716, 13.766], [8.642, 2.096, 17.125], [4.582, 7.846, 15.659], [5.748, 6.977, 19.157], [0.898, 7.396, 15.001], [4.91, 2.529, 13.634], [3.872, 3.828, 13.246], [1.485, 4.979, 14.211], [7.876, 7.722, 12.437], [7.857, 8.9, 13.994], [7.499, 10.305, 15.862], [3.681, 2.707, 19.105], [1.245, 0.6, 18.829], [6.585, 3.245, 18.595], [7.483, 8.085, 18.923], [1.994, 6.928, 12.586], [8.824, 0.382, 17.029], [5.462, 7.115, 16.835], [5.542, 0.228, 15.326], [9.049, 5.679, 20.918]]}, "structure_after_r2SCAN": {"cell_angstrom": [10.5, 10.5, 30.0], "elements": "O O O O O Si O Si O O O O Si O Si O Si O Si O O O O Si O Si Si Si O Si O O O Si O Si Si O Si Si O O Si O O Si O Si O O O O O O O Si Si O O O O Si O O O O O O Si O O Si O O O O Hf O Hf Hf Hf Hf O O O O O O O Hf O O O O O O Hf O Hf Hf O O O O O O Hf O O O O Hf O Hf O O O Hf O Hf O O O O Hf O O O O O Hf Hf Hf O O Hf Hf O O Hf O Hf Hf Hf V O Zr O O O O O V Zr O V O O O Zr O O O O O O V O Zr O", "tags": "11101000101010011001111111101001000111111101001000110011101000000100001011211122222121222121112122121111212211212121222222112212221211111211211211111111111111111111111111", "positions_angstrom": [[3.574, 2.091, 10.106], [2.24, 7.803, 10.132], [7.736, 7.54, 15.281], [7.817, 4.798, 8.19], [1.641, 4.653, 11.149], [1.522, 1.25, 6.44], [5.402, 3.393, 7.934], [4.64, 0.647, 6.571], [5.53, 8.758, 14.655], [2.52, 8.545, 5.62], [4.261, 4.744, 9.965], [1.077, 5.396, 6.92], [4.223, 0.697, 9.588], [9.558, 6.74, 8.152], [8.636, 4.002, 7.034], [9.361, 0.932, 9.13], [0.686, 7.525, 16.689], [3.071, 0.876, 6.326], [10.462, 2.067, 8.793], [2.041, 1.32, 16.168], [1.23, 9.463, 11.934], [9.551, 4.971, 10.164], [9.278, 10.198, 18.274], [-0.018, 4.302, 14.173], [10.097, 4.004, 12.596], [1.242, 7.935, 11.413], [6.21, 0.851, 11.763], [1.106, 8.886, 6.337], [9.348, 5.084, 15.0], [4.436, 5.568, 5.938], [0.708, 10.421, 5.877], [0.372, 2.766, 10.185], [4.964, 9.688, 5.937], [10.241, 6.297, 6.732], [1.336, 2.779, 5.834], [0.192, 10.36, 12.782], [1.825, 6.666, 14.185], [7.522, 1.29, 10.96], [0.76, 1.43, 15.2], [8.84, 0.448, 10.559], [3.319, 6.975, 14.803], [7.808, 6.88, 10.011], [2.011, 4.146, 6.466], [9.917, 0.784, 11.709], [1.316, 8.785, 7.964], [4.153, 4.334, 8.418], [4.008, 1.229, 14.074], [5.995, 3.208, 6.409], [0.04, 7.7, 5.954], [4.352, 5.691, 7.559], [10.186, 7.508, 11.136], [1.8, 6.539, 17.272], [7.597, 3.036, 6.304], [9.241, 5.176, 6.065], [2.973, 10.203, 9.496], [0.105, 4.138, 11.045], [8.588, 7.88, 11.032], [9.753, 3.099, 7.775], [6.494, 0.109, 13.173], [5.626, 4.54, 5.544], [3.855, 8.33, 7.859], [4.02, 8.399, 6.229], [4.667, 7.1, 5.493], [5.421, 1.825, 5.805], [1.115, 1.322, 7.985], [5.207, 0.107, 10.748], [2.792, 3.655, 7.82], [5.012, 0.698, 8.155], [2.661, 8.774, 8.881], [3.067, 4.83, 5.425], [5.468, 2.324, 12.066], [8.626, 5.834, 9.12], [7.534, 5.792, 18.612], [6.676, 4.784, 16.072], [1.967, 2.354, 24.645], [5.579, 5.864, 20.873], [3.703, 9.636, 20.559], [1.111, 8.974, 17.276], [7.216, 8.752, 24.218], [1.965, 6.166, 23.123], [0.216, 8.753, 24.221], [0.217, 3.502, 24.22], [7.217, 7.279, 22.83], [8.963, 0.628, 21.0], [0.216, 10.004, 22.636], [5.367, 0.588, 20.997], [0.217, 2.03, 22.831], [5.467, 7.607, 24.644], [0.217, 4.754, 22.638], [8.172, 6.011, 16.281], [8.964, 10.046, 24.592], [5.477, 8.61, 20.72], [2.14, 5.842, 20.984], [3.853, 5.711, 19.034], [8.965, 2.354, 24.644], [8.923, 3.462, 20.445], [3.717, 8.752, 24.222], [7.215, 2.029, 22.83], [5.333, 1.736, 19.334], [5.466, 6.166, 23.122], [9.566, 9.556, 13.603], [5.245, 1.563, 16.991], [5.474, 3.259, 20.842], [10.073, 0.534, 15.888], [1.966, 7.605, 24.647], [0.757, 3.328, 18.967], [5.465, 0.916, 23.12], [8.966, 7.605, 24.646], [1.731, 8.727, 20.282], [9.247, 8.685, 20.499], [3.714, 4.752, 22.639], [0.162, 10.154, 20.47], [7.216, 10.003, 22.635], [2.191, 6.914, 19.228], [3.714, 10.002, 22.637], [3.752, 0.367, 18.942], [1.964, 10.047, 24.595], [1.965, 0.917, 23.121], [0.216, 7.28, 22.832], [8.966, 0.917, 23.119], [5.466, 2.356, 24.645], [5.465, 4.798, 24.597], [6.9, 0.591, 18.925], [6.154, 2.433, 14.767], [7.216, 3.501, 24.221], [3.716, 2.03, 22.832], [9.665, 7.187, 17.239], [3.716, 7.278, 22.834], [7.214, 4.753, 22.638], [1.963, 4.796, 24.598], [7.223, 4.416, 20.398], [8.966, 6.166, 23.122], [7.321, 9.851, 20.418], [0.24, 6.129, 19.354], [3.758, 8.261, 18.947], [2.34, 10.453, 17.537], [3.83, 4.462, 20.601], [8.966, 4.795, 24.594], [1.982, 0.768, 21.028], [6.714, 3.012, 16.788], [5.466, 10.047, 24.594], [0.079, 4.528, 20.568], [8.955, 7.125, 19.309], [3.716, 3.501, 24.222], [1.88, 2.308, 19.696], [1.882, 3.31, 21.125], [3.326, 3.676, 11.251], [0.237, 2.915, 14.95], [8.473, 9.389, 10.466], [3.882, 9.583, 16.298], [1.091, 0.774, 13.76], [8.507, 2.224, 17.112], [4.431, 7.991, 15.714], [5.504, 7.196, 19.229], [0.757, 7.535, 15.057], [4.849, 2.614, 13.671], [3.839, 3.923, 13.273], [1.392, 5.115, 14.243], [7.782, 7.777, 12.412], [7.719, 8.956, 13.969], [7.384, 10.383, 15.886], [3.434, 2.91, 19.164], [1.061, 0.807, 18.856], [6.441, 3.402, 18.661], [7.239, 8.296, 19.007], [1.853, 7.073, 12.632], [8.718, 0.521, 16.981], [5.262, 7.241, 16.908], [5.419, 0.342, 15.409], [8.804, 5.93, 20.973]]}, "run_times": ["melt and quench of 2 cells with the learned potential PET-MAD, 64 runs (170 atoms): 2,926 to 6,431 s each on 4 vCPUs (AMD EPYC, Intel Xeon).", "r²SCAN relaxation, 128 runs (170 atoms): 110 to 1,240 s each on 16 vCPUs (AMD EPYC, Intel Xeon).", "HSE06 single point, 3 runs (170 atoms): 637 to 2,384 s each on 16 vCPUs (AMD EPYC, Intel Xeon)."]}